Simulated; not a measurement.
{"formula": "Co3PtSe8", "space_group": "C2/m", "property": "electric field gradients and quadrupole couplings", "method": {"name": "r²SCAN+rVV10", "program": "dft", "known_error": "In our tests on 74 crystals, 83 quadrupole couplings of various elements lay typically 10% from the measured ones, and within 25% four times in five, though small ones can be far off."}, "notes": ["The gradients are for atoms at rest. Vzz is the tensor's principal value of largest size. A coupling is the size of eQVzz/h, for the isotope's tabulated quadrupole moment Q (Stone, IAEA, INDC(NDS)-0833, 2021). A site's number counts its element's sites in the structure's order.", "Spin–orbit coupling is left out, which can move the gradients at and beside Pt. In our tests it moved some heavy elements' by next to nothing, and Bi's in Bi₂Se₃ by over half."], "caution": "Some of these results are doubtful; see the notes after them.", "structure": {"cell": {"a": 10.081, "b": 7.115, "c": 7.927, "beta": 129.09}, "sites": [["Co", "2a", 0, 0, 0], ["Co", "4f", 0.25, 0.25, 0.5], ["Pt", "2b", 0, 0.5, 0], ["Se", "4i", 0.048, 0, 0.3361], ["Se", "4i", 0.4479, 0, 0.6493], ["Se", "8j", 0.2105, 0.2387, 0.1722]], "relaxed_in": "r²SCAN+rVV10", "starting_structure": "a calculated one from the Alexandria database"}, "values": {"sites": {"Co1": {"Vzz_1e21_V_per_m2": 2.4, "asymmetry": 0.58, "Vzz_axis": "at 52° to its shortest bond (to Se)", "isotope": "59Co", "quadrupole_coupling_size_MHz": 24.3, "highest_NQR_line_MHz": 5.03}, "Co2": {"Vzz_1e21_V_per_m2": 2.43, "asymmetry": 0.21, "Vzz_axis": "at 49° to its shortest bond (to Se)", "isotope": "59Co", "quadrupole_coupling_size_MHz": 24.7, "highest_NQR_line_MHz": 5.27}, "Pt": {"Vzz_1e21_V_per_m2": null}, "Se1": {"Vzz_1e21_V_per_m2": 5.97, "asymmetry": 0.24}, "Se2": {"Vzz_1e21_V_per_m2": 11.3, "asymmetry": 0.68}, "Se3": {"Vzz_1e21_V_per_m2": 10.4, "asymmetry": 0.49}}}, "ground_state": {"method": "r²SCAN+rVV10", "program": "dft", "energy_above_hull_meV_per_atom": 49, "magnetic_order": "none"}, "notes_on_the_results": {"notes": ["In 10²¹ V/m², Vzz comes out as +5.48 (asymmetry 0.41) at Pt. That isn't given as a value, since it's what is left of large parts that cancel, on which our codes have disagreed.", "At Co1, a coarser mesh of k-points changes the gradient by 6%.", "By Löwdin's projections, Co1's d orbitals hold 7.83 electrons, and dxy + dx²−y² − (dxz + dyz)/2 − dz² is +0.04, with z along the axis of Vzz; Co2's d orbitals hold 7.83 electrons, and dxy + dx²−y² − (dxz + dyz)/2 − dz² is +0.05, with z along the axis of Vzz. These counts move charge from anions to cations, so they compare only between sites with like neighbours, and to about 0.03 electron. A positive imbalance makes Vzz more positive, but uneven p orbitals, which aren't counted, often outweigh it.", "At Se1, Se2 and Se3, a coarser mesh of k-points may change the gradient by up to a quarter, or by 0.04 × 10²¹ V/m² where it is small."]}, "run_times": {"this_property": ["r²SCAN+rVV10 single point with electric field gradients, 2 runs (12 atoms): 22 s (864 k-points) and 25 s (384 k-points) on 16 vCPUs.", "r²SCAN+rVV10 single point (12 atoms, 384 k-points): 16 s on 16 vCPUs (AMD EPYC).", "Together these used 17 vCPU-minutes."]}}